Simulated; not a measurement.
{"formula": "Y3MgN", "space_group": "Pm-3m", "property": "plasma frequency and Fermi velocity", "method": {"name": "r²SCAN", "program": "The DFT code and BoltzTraP2 26.3.1", "known_error": "In our tests on 28 metals, its plasma frequencies missed the measured ones by 13% in the median and were mostly too high, most of all in the magnets Fe and FeSn, at 1.7 and 2.6 times the measured."}, "notes": ["BoltzTraP2 interpolated the bands from 182 irreducible k-points. The sums over the Fermi surface are at 300 K, without spin–orbit coupling. The plasma frequency is Drude's, unscreened. All electrons are taken to have one mean free path λ, which isn't calculated. Correlations that make electrons heavier are left out."], "values": {"plasma_frequency_eV": 1.82, "rms_fermi_velocity_1e5_m_per_s": 2.03, "resistivity_times_mean_free_path_1e-16_ohm_m2": 34.8}, "structure": {"cell": {"a": 4.88}, "sites": [["Y", "3c", 0, 0.5, 0.5], ["Mg", "1a", 0, 0, 0], ["N", "1b", 0.5, 0.5, 0.5]], "relaxed_in": "r²SCAN", "starting_structure": "a calculated one, made by putting other elements into a structure from the Materials Project or the Crystallography Open Database and relaxing it with the learned potential PET-OMat"}, "ground_state": {"method": "r²SCAN", "program": "dft", "energy_above_hull_meV_per_atom": 2, "magnetic_order": "none"}, "run_times": {"this_property": ["r²SCAN single point with band energies, 5 runs (5 atoms, 500 k-points): from 6 s (bands at 40 k-points) to 14 s (bands at 320 k-points) on 4 vCPUs (AMD EPYC), summing to 54 s.", "BoltzTraP2, band interpolation and Boltzmann transport, 3 runs (5 atoms, 5 bands): from 3 s (40 irreducible k-points) to 4 s (182 irreducible k-points) on 4 vCPUs (AMD EPYC), summing to 10 s.", "Together these used 4.3 vCPU-minutes."]}}